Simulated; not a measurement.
{"formula": "Rb3PaS4", "space_group": "Cmmm", "property": "electric field gradients and quadrupole couplings", "method": {"name": "r²SCAN+rVV10", "program": "dft", "known_error": "In our tests on 74 crystals, 83 quadrupole couplings of various elements lay typically 10% from the measured ones, and within 25% four times in five, though small ones can be far off."}, "notes": ["The gradients are for atoms at rest. Vzz is the tensor's principal value of largest size. A coupling is the size of eQVzz/h, for the isotope's tabulated quadrupole moment Q (Stone, IAEA, INDC(NDS)-0833, 2021). A site's number counts its element's sites in the structure's order. The gradients are calculated with harder PAW data than usual, which can change the gradients at elements other than Pa by about a tenth.", "Spin–orbit coupling is left out, which can move the gradients at and beside Pa. In our tests it moved some heavy elements' by next to nothing, and Bi's in Bi₂Se₃ by over half.", "The remaining notes are on the crystal's structure and ground state.", "Few compounds of Pa have been made, so a missing competing phase is likelier than usual.", "The gap in r²SCAN+rVV10 is typically 20 to 30% too narrow, by our tests.", "With spin–orbit coupling a gap in r²SCAN+rVV10 is usually too narrow, so it needn't be nearer the real one than the gap without."], "caution": "Some of these results are doubtful; see the notes after them.", "values": {"sites": {"Rb1": {"Vzz_1e21_V_per_m2": -4.52, "asymmetry": 0.02, "isotope": "87Rb", "quadrupole_coupling_size_MHz": 14.6, "highest_NQR_line_MHz": 7.29}, "Rb2": {"Vzz_1e21_V_per_m2": -6.61, "asymmetry": 0.7, "isotope": "87Rb", "quadrupole_coupling_size_MHz": 21.3, "highest_NQR_line_MHz": 11.5}, "Pa": {"Vzz_1e21_V_per_m2": 31.2, "asymmetry": 0.97}, "S1": {"Vzz_1e21_V_per_m2": -4.26, "asymmetry": 0.01, "isotope": "33S", "quadrupole_coupling_size_MHz": 7.14, "highest_NQR_line_MHz": 3.57}, "S2": {"Vzz_1e21_V_per_m2": -1.28, "asymmetry": 0.07, "isotope": "33S", "quadrupole_coupling_size_MHz": 2.15, "highest_NQR_line_MHz": 1.07}}}, "structure": {"cell": {"a": 9.187, "b": 12.839, "c": 4.231}, "sites": [["Rb", "2a", 0, 0, 0], ["Rb", "4f", 0.25, 0.25, 0.5], ["Pa", "2b", 0.5, 0, 0], ["S", "4h", 0.3048, 0, 0.5], ["S", "4i", 0, 0.302, 0]], "relaxed_in": "r²SCAN+rVV10", "starting_structure": "a calculated one from the Open Quantum Materials Database"}, "ground_state": {"method": "r²SCAN+rVV10", "program": "dft", "energy_above_hull_meV_per_atom": 43, "magnetic_order": "none"}, "notes_on_the_results": {"notes": ["Where the asymmetry is near 1, Vzz's sign and axis say little.", "The remaining notes are on the crystal's structure and ground state.", "The crystal lies 43 meV per atom above another structure of this formula, one built by analogy with a form of Rb₃US₄, in space group P2/c."]}, "run_times": {"this_property": ["r²SCAN+rVV10 single point with electric field gradients (8 atoms, 144 k-points, 800 eV cutoff): 2.3 min on 4 vCPUs (Intel Xeon)."]}}